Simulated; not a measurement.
{"formula": "KBaTiF6", "space_group": "C2/c", "property": "magnetic ground state among collinear orders", "method": {"name": "r²SCAN+U (U = 1.4 eV on Ti)", "program": "dft", "known_error": "On oxides and halides with a U in our tests, it told rightly whether a magnet has a net moment or is an antiferromagnet in 158 of 184, missed measured ordered moments by 0.3 μB on average, and gave an order to 10 of 11 that really have none. Its competing phases and elements may have used any of our builds. Put on one zero, their energies agreed within 0.13 meV per atom in nine of ten, but about one magnetic run in fifty ended in another state."}, "notes": ["The moments are spins alone, and a site's is that within a sphere whose radius is about 0.4 of its atom's shortest bond.", "In our tests on five chlorides and bromides, the gap in r²SCAN with a U was up to 1.5 eV too narrow. We have tested no fluoride, whose gap may be several eV too narrow.", "A U can give moments to a compound with one d electron that really has none, as it does the metal SrVO₃, and VO₂, whose ions really pair.", "With a U, an order of the d orbitals can distort a crystal far more than it really does."], "caution": "Some of these results are doubtful; see the notes after them.", "values": {"magnetic_order": "ferromagnetic", "kind_of_order_is_decided_in_this_method": false, "net_moment_μB_per_formula_unit": 1.0, "magnetisation_T": 0.071, "site_moments_μB": {"Ti": 0.72}}, "structure": {"cell": {"a": 6.144, "b": 10.474, "c": 10.258, "beta": 90.09}, "sites": [["K", "4e", 0, 0.3331, 0.25], ["Ba", "4a", 0, 0, 0], ["Ti", "4e", 0, 0.6658, 0.25], ["F", "8f", 0.1245, 0.1974, 0.6392], ["F", "8f", 0.1452, 0.4606, 0.6379], ["F", "8f", 0.2291, 0.1587, 0.1396]], "relaxed_in": "r²SCAN+U (U = 1.4 eV on Ti)", "starting_structure": "a calculated one from the Alexandria database"}, "ground_state": {"method": "r²SCAN+U", "program": "dft", "energy_above_hull_meV_per_atom": 63}, "notes_on_the_results": {"notes": ["The lowest orders that were compared lie within 1 meV per magnetic atom of each other, so in this method the crystal would order only below about 10 K, if at all, unless other pairs of spins couple more strongly.", "The crystal's relaxation began in space group P-31c with 18 atoms in the primitive cell, and didn't keep that symmetry.", "The magnetic order is undecided, since the lowest states are too close to rank with confidence. One of them has opposed spins and no net moment, and the values are for another.", "This is the lowest state found from 11 collinear starts. The gap depends on the order: in r²SCAN+U and on the same k-points, another state, with opposed spins and no net moment, has a gap that is 0.06 eV wider.", "The electrons with a U may settle in several states, and this is the lowest that a search found in this cell. The orbitals with a U have less symmetry than the starting structure, and the atoms were free to follow. A run that starts from free atoms' orbitals, with high parallel spins, ends instead in a metal. That lies 53 meV per atom above the lowest state that a search of the orbitals finds, with both on a starting guess that a learned potential had relaxed and DFT hadn't."]}}